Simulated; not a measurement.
{"formula": "ZnO", "space_group": "P6_3mc", "property": "core-level shift in X-ray photoemission", "of": {"line": "O 1s", "reference": "IrO₂, in space group 136"}, "method": {"name": "r²SCAN without spin–orbit coupling, with a core electron taken out of one atom in a supercell of 72 atoms, and the valence electrons relaxed (ΔSCF). Our own script subtracts the reference crystal's result", "program": "VASP 6.6.1, with our DFT code and pydefect 0.10.1 for a charged supercell's images", "known_error": "In our tests on 16 lines of oxides with a gap, 11 shifts were 0.4 to 1.5 eV above the measured ones, by 1.1 on average, and the others, which were Ti's and those of the narrow-gap Bi₂O₂Se, were up to 0.8 below them."}, "notes": ["The hole leaves the supercell charged. The screening part includes a correction of +0.49 eV for its periodic images, with the electrons' permittivity of 4.4 that our DFT code gives in r²SCAN.", "Counted from the valence band's top, as the known error's measurements of such crystals are too, a shift tells as much of that top as of the atom's charge. Counted from the Fermi level, as most spectra are, the line would lie higher by up to that top's real distance from the conduction band. The top is r²SCAN's, whose error differs between kinds of state, so a small shift between two crystals with unlike tops may be the functional's.", "A positive shift is a higher binding energy than the reference's. The initial-state part is from the level's depth in the ground state, and the screening part is positive where the hole is screened less well than in the reference. Satellites, vibrations and surfaces are left out.", "The level's depth is from the crystal's own cell, and the screening part from two runs of the supercell with the same settings, with the hole and without. There the hole's atom is a species of its own, and the others may have softer PAW files.", "The reference was calculated at its measured structure.", "The remaining notes are on the crystal's structure and ground state.", "The gap of an oxide of Zn, Cd, In or tetravalent Sn in r²SCAN is often half the real one."], "values": {"binding_energy_from_the_valence_band_top_eV": 529.02, "binding_energy_shift_eV": -0.98, "initial_state_part_eV": -2.43, "screening_part_eV": 1.44, "counted_from": "the valence band's top", "reference_counted_from": "the Fermi level"}, "structure": {"cell": {"a": 3.235, "c": 5.212}, "sites": [["Zn", "2b", "1/3", "2/3", 0], ["O", "2b", "1/3", "2/3", 0.3795]], "relaxed_in": "r²SCAN", "starting_structure": "a measured one from the Crystallography Open Database"}, "ground_state": {"method": "r²SCAN", "program": "our DFT code", "energy_above_hull_meV_per_atom": 0, "magnetic_order": "none"}, "run_times": {"this_property": ["Our DFT code, r²SCAN DFPT permittivity and Born charges with their ground state (4 atoms, 486 k-points, 1,764-point k-mesh for the density and further k-points of its own for the field's response): 51 s on 4 vCPUs (AMD EPYC).", "pydefect, image-charge correction: 2 s on 4 vCPUs (AMD EPYC).", "Its runs, timed or not, include those on its reference."]}}